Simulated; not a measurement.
{"formula": "Rb2TiO3", "space_group": "Cmce", "property": "lattice thermal conductivity", "of": {"temperature_K": 300}, "method": {"name": "the phonons' Boltzmann equation with three-phonon, four-phonon and isotope scattering, and wave-like tunnelling between branches, on forces from r²SCAN", "program": "The DFT code, phono3py 4.13 and FourPhonon 1.3, with our own scripts for the force constants", "known_error": "In our test of r²SCAN near 300 K on 7 crystals with such strongly damped phonons, it was typically a factor of 1.4 from the measured value, and mostly too low."}, "notes": ["The crystal is taken as perfectly ordered, and any mixing of its elements on one kind of site, as in a solid solution, would usually lower the conductivity, and greatly if their masses differ widely.", "The conductivity is a mean over directions, for the perfect lattice as it is at 0 K, whether or not that survives to this temperature.", "The force constants were fitted to the forces in 58 randomly displaced supercells, with Born charges found by perturbation theory with r²SCAN.", "The strongest bonds set the cubic forces' share, which says little of a loosely held atom.", "The carriers' medians are weighted by the heat that each mode carries, and that of the free path needn't be the product of the other two. These medians follow whichever modes still carry the heat, so more scattering can raise them.", "The carriers' speed along a direction is only its part that way, and the figures that name no direction are of the mean.", "Branches are counted from the lowest at each wavevector.", "The phonons' mesh has 270 wavevectors, and a listed mode's share of the heat is that of all its equivalent wavevectors together. The modes nearest Γ also stand for the longer waves that the mesh misses, so their shares, and those of the lowest frequencies, depend on the mesh. The four-phonon rates are sampled at random, so the lifetime and share of a mode that is scattered mostly that way can be far off.", "Tunnelling between branches is in the conductivity, and is left out of the shares of the heat and of the medians.", "An element's sites are numbered in the order in which the structure lists them.", "Wavevectors q are in the reciprocal axes of the conventional cell.", "The remaining notes are on the crystal's structure and ground state.", "A real form can lie above another if it is made at high pressure or temperature. DFT can also misrank two forms, as r²SCAN puts rutile above anatase, and hcp Co above bcc.", "In a wide-gap oxide of Ti, V, Nb, Ta, Mo or W, the gap in r²SCAN is typically 0 to 15% below the measured edge of absorption, by our tests."], "caution": "Some of these results are doubtful; see the notes after them.", "values": {"conductivity_W_per_m_K": 1.2, "conductivity_by_axis_W_per_m_K": {"a": 1.8, "b": 0.88, "c": 0.9}, "isotopically_pure_conductivity_W_per_m_K": 1.2, "conductivity_in_100_nm_grains_W_per_m_K": 1.1, "conductivity_by_axis_within_one_100_nm_grain_W_per_m_K": {"a": 1.7, "b": 0.74, "c": 0.81}, "frequency_below_which_heat_is_carried_in_100_nm_grains_cm-1": {"50%": 51, "90%": 343}, "percent_of_heat_by_the_lowest_three_branches_in_100_nm_grains": 42, "lattice_thermal_diffusivity_mm2_per_s": 0.7, "isochoric_heat_capacity_MJ_per_m3_K": 1.73, "heat_carriers": {"median_free_path_nm": 6.3, "median_speed_km_per_s": 2.1, "median_lifetime_ps": 3.1, "percent_of_heat_capacity_that_carries_half_the_heat": 1.7}, "heat_carriers_along_the_best_direction": {"median_speed_km_per_s": 2.0, "median_lifetime_ps": 1.1, "percent_of_heat_capacity_that_carries_half_the_heat": 2.6}, "heat_carriers_along_the_worst_direction": {"median_speed_km_per_s": 1.6, "median_lifetime_ps": 7.1, "percent_of_heat_capacity_that_carries_half_the_heat": 0.33}, "frequency_below_which_heat_is_carried_cm-1": {"50%": 44, "90%": 325}, "percent_of_heat_by_frequency_cm-1": {"0 to 100": 68, "100 to 200": 9, "200 to 300": 11, "300 to 400": 3, "400 to 500": 2, "500 to 600": 0, "600 to 700": 2, "over 700": 5}, "percent_of_heat_by_branch": {"1": 21, "2": 18, "3": 10, "4": 2, "5": 8, "6": 1, "7 to 72": 41}, "modes_that_carry_the_most_heat": [{"branch": 2, "at": "q = (1/9, 0, 0)", "equivalent_wavevectors": 2, "frequency_cm-1": 14, "speed_km_per_s": 2.2, "lifetime_ps": 46, "percent_of_heat": 2.4}, {"branch": 3, "at": "q = (0, 1/5, 0)", "equivalent_wavevectors": 2, "frequency_cm-1": 22, "speed_km_per_s": 3.8, "lifetime_ps": 18, "percent_of_heat": 2.4}, {"branch": 3, "at": "q = (1/9, 1/5, 0)", "equivalent_wavevectors": 4, "frequency_cm-1": 32, "speed_km_per_s": 3.8, "lifetime_ps": 7.3, "percent_of_heat": 2.0}, {"branch": 5, "at": "q = (1/9, 1/5, 1/3)", "equivalent_wavevectors": 8, "frequency_cm-1": 44, "speed_km_per_s": 3.4, "lifetime_ps": 4.0, "percent_of_heat": 1.9}, {"branch": 1, "at": "q = (1/9, 1/5, 0)", "equivalent_wavevectors": 4, "frequency_cm-1": 17, "speed_km_per_s": 2.1, "lifetime_ps": 22, "percent_of_heat": 1.8}, {"branch": 1, "at": "q = (1/9, 1/5, 1/3)", "equivalent_wavevectors": 8, "frequency_cm-1": 24, "speed_km_per_s": 2.2, "lifetime_ps": 8.7, "percent_of_heat": 1.8}, {"branch": 1, "at": "q = (0, 1/5, 0)", "equivalent_wavevectors": 2, "frequency_cm-1": 9, "speed_km_per_s": 1.7, "lifetime_ps": 68, "percent_of_heat": 1.8}, {"branch": 1, "at": "q = (0, 1/5, 1/3)", "equivalent_wavevectors": 4, "frequency_cm-1": 20, "speed_km_per_s": 2.0, "lifetime_ps": 18, "percent_of_heat": 1.8}], "heat_capacity_weighted_anharmonic_linewidth_percent_of_frequency": 5.6, "cubic_forces_at_classical_thermal_displacements_percent_of_harmonic": 18, "four_phonon_percent_of_heat_carrying_phonons_scattering": 23, "tunnelling_percent_of_conductivity": 21}, "structure": {"cell": {"a": 6.008, "b": 11.936, "c": 13.338}, "sites": [["Rb", "8f", 0, 0.0578, 0.1368], ["Rb", "8f", 0, 0.131, 0.5738], ["Ti", "8f", 0, 0.2456, 0.33], ["O", "8e", 0.25, 0.2775, 0.25], ["O", "8f", 0, 0.1018, 0.362], ["O", "8f", 0, 0.1684, 0.9378]], "relaxed_in": "r²SCAN", "starting_structure": "a calculated one from the Materials Project"}, "ground_state": {"method": "r²SCAN", "program": "dft", "energy_above_hull_meV_per_atom": 6, "magnetic_order": "none"}, "notes_on_the_results": {"notes": ["The conductivity would be 29% higher without four-phonon scattering, and 1% lower in the relaxation-time approximation.", "Our own correction for the longest sound waves, which phono3py's mesh samples poorly, gives 9% of the conductivity.", "The grains' walls are taken to scatter every phonon. The conductivity in grains includes 0.25 W/(m K) of tunnelling, which was calculated again with the walls' scattering added to the modes' widths. The values by axis within one grain include tunnelling.", "Tunnelling isn't calculated again for the mean values without four-phonon scattering and with one isotope of each element, but is held at 0.25 W/(m K).", "By the fitted force constants, the lowest optical mode at Γ is 40 cm⁻¹, moving the atoms mostly along a, with 64% of its kinetic energy on Rb (34% on Rb2 and 30% on Rb1), 19% on Ti and 17% on O (12% on O1); and the lowest mode of the waves that double the cell, at q = (0, 0, 1/2), is 22 cm⁻¹, moving the atoms mostly along b, with 64% of its kinetic energy on Rb (33% on Rb2 and 31% on Rb1), 18% on O and 18% on Ti. Under 40 cm⁻¹ the fit can be off by tens of cm⁻¹, and can hide a weak instability. A mode can be low because its atoms are heavy, so these shares needn't show which atom is held most loosely.", "At 300 K its phonons are strongly damped. Heat then also shifts their frequencies, which is left out, and can change the value by a third or more.", "A separate calculation of its harmonic spectrum, by frozen waves, found no imaginary mode at its own wavevectors.", "The remaining notes are on the crystal's structure and ground state.", "The crystal lies 6 meV per atom above another structure of this formula, one built by analogy with a form of K₂TiO₃, in space group Cmcm."]}, "run_times": {"this_property": ["Drawing of randomly displaced supercells: 2 s on 4 vCPUs (AMD EPYC).", "r²SCAN single point, 54 runs: from 10 s (72 atoms, 4 k-points) to 26 s (120 atoms, 4 k-points) on 16 vCPUs (AMD EPYC), summing to 13 min.", "r²SCAN single point, 8 runs: from 19 s to 24 s (both of those: 72 atoms, 2 k-points) on 4 vCPUs (AMD EPYC), summing to 2.8 min.", "r²SCAN DFPT permittivity and Born charges with their ground state (24 atoms, 24 k-points, further k-points of its own for the field's response): 18 s on 16 vCPUs (AMD EPYC).", "phono3py and FourPhonon, phonon Boltzmann transport with three-phonon scattering and randomly sampled four-phonon processes, after a fit of force constants to given forces (24 atoms, 270 three-phonon q-points): 5.4 min on 16 vCPUs (AMD EPYC).", "Together these used 5.1 vCPU-hours."]}}